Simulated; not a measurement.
{"formula": "Ho2CuGe4O12", "space_group": "P-1", "property": "band gap", "method": {"name": "HSE06, without phonons or spin–orbit coupling", "program": "our DFT code", "known_error": "In our tests on nine magnetic oxides of copper, HSE06's gap was always wider than the measured one, by 1.4 eV on average."}, "notes": ["The least direct gap is taken within one spin.", "HSE06's band edges were sought on its k-mesh, at points where the ground state's bands lie at or near their edges, and where its own levels pointed to a narrower gap. So a place that symmetry doesn't fix is usually taken from those bands, and is only rough.", "Real 4f levels can lie within the gap, and absorb light below it.", "Excitations within a partly filled d shell can absorb light far below this gap.", "Coordinates of k are in the reciprocal axes of the conventional cell.", "The remaining notes are on the crystal's structure and ground state.", "Ho is calculated as trivalent, with its 4f electrons held in the core, so their moment and levels are left out. Its PAW file is pslibrary's, regenerated with an added f projector that was set by agreement with VASP.", "r²SCAN can choose the wrong magnetic order, or give one to a crystal that really has none."], "caution": "The crystal's structure or ground state is in some doubt; see the notes after the results.", "structure": {"cell": {"a": 4.922, "b": 7.168, "c": 7.874, "alpha": 66.52, "beta": 87.27, "gamma": 77.44}, "sites": [["Ho", "2i", 0.0471, 0.7687, 0.453], ["Cu", "1a", 0, 0, 0], ["Ge", "2i", 0.42, 0.3823, 0.7941], ["Ge", "2i", 0.4611, 0.1654, 0.2238], ["O", "2i", 0.2174, 0.4229, 0.6042], ["O", "2i", 0.2268, 0.065, 0.3895], ["O", "2i", 0.2479, 0.0093, 0.7969], ["O", "2i", 0.2525, 0.7735, 0.1931], ["O", "2i", 0.2669, 0.3038, 0.0103], ["O", "2i", 0.4111, 0.6565, 0.7129]], "relaxed_in": "r²SCAN", "starting_structure": "a measured one from the Crystallography Open Database"}, "values": {"band_gap_eV": 4.3, "gap_type": "between opposite spins", "valence_top_at": "near k = (−0.44, 0.25, 0.63)", "conduction_bottom_at": "zone-boundary point k = (0, 0.5, 0.5)", "least_direct_gap_eV": 4.6, "least_direct_gap_at": "near k = (−0.11, 0.15, 0.47)", "sizes_of_the_largest_moments_within_atomic_spheres_μB": {"Cu": 0.77}}, "ground_state": {"method": "r²SCAN", "program": "our DFT code", "energy_above_hull_meV_per_atom": 27, "band_gap_eV": 1.93, "magnetic_order_without_4f_moments": "ferromagnetic", "kind_of_order_is_decided_in_this_method": false}, "notes_on_the_results": {"notes": ["The valence top is in the majority spin, and the conduction bottom in the other.", "The remaining notes are on the crystal's structure and ground state.", "The magnetic order is undecided, since the lowest states are too close to rank with confidence.", "The gap depends on the order: in r²SCAN and on the same k-points, another state, with opposed spins and no net moment, has a gap that is 0.08 eV wider."]}, "run_times": {"this_property": ["Our DFT code, HSE06 single point with band energies (19 atoms, 40 k-points, bands at 6 k-points, spin-polarised): 8.1 min on 16 vCPUs (AMD EPYC)."]}}